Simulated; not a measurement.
{"formula": "Hf3NiAl2C", "space_group": "Fd-3m", "property": "electric field gradients and quadrupole couplings", "method": {"name": "r²SCAN", "program": "our DFT code", "known_error": "In our tests on 74 crystals, 83 quadrupole couplings of various elements lay typically 10% from the measured ones, and within 25% four times in five, though small ones can be far off."}, "notes": ["The gradients are for atoms at rest. Vzz is the tensor's principal value of largest size. A coupling is the size of eQVzz/h, for the isotope's tabulated quadrupole moment Q (Stone, IAEA, INDC(NDS)-0833, 2021).", "Spin–orbit coupling is left out, which can move the gradients at and beside Hf. In our tests it moved some heavy elements' by next to nothing, and Bi's in Bi₂Se₃ by over half.", "The gradient at Ni is less sure than the known error says. In our repeats of gradients over 0.3 × 10²¹ V/m² that passed our other checks, our DFT code's and VASP's sizes differed by over a quarter at 17 of 48 sites of Ni and 12 of 44 of Ir, against 4% of all others."], "caution": "Some of these results are doubtful; see the notes after them.", "structure": {"origin_choice": 2, "cell": {"a": 11.967}, "sites": [["Hf", "48f", 0.4316, 0.125, 0.125], ["Ni", "16c", 0, 0, 0], ["Al", "32e", 0.2043, 0.2043, 0.2043], ["C", "16d", 0.5, 0.5, 0.5]], "relaxed_in": "r²SCAN", "starting_structure": "a guess, made by putting other elements into another crystal's structure, and relaxing or resizing it with learned potentials"}, "values": {"sites": {"Hf": {"Vzz_1e21_V_per_m2": -25.9, "asymmetry": 0.29, "isotope": "177Hf", "quadrupole_coupling_size_MHz": 2108, "highest_NQR_line_MHz": 448}, "Ni": {"Vzz_1e21_V_per_m2": -0.78, "asymmetry": 0.0, "isotope": "61Ni", "quadrupole_coupling_size_MHz": 3.05, "highest_NQR_line_MHz": 1.52}, "Al": {"Vzz_1e21_V_per_m2": -0.06, "asymmetry": 0.0, "Vzz_axis": "along ⟨111⟩", "isotope": "27Al", "quadrupole_coupling_size_MHz": 0.212, "highest_NQR_line_MHz": 0.063}, "C": {"Vzz_1e21_V_per_m2": -0.32, "asymmetry": 0.0}}}, "ground_state": {"method": "r²SCAN", "program": "our DFT code", "energy_above_hull_meV_per_atom": 0, "magnetic_order": "none"}, "notes_on_the_results": {"notes": ["Among the atoms of Al, Vzz lies along 4 different directions.", "By Löwdin's projections, Al's p orbital along the axis of Vzz holds 0.83 electrons, and the two across it 0.88 each on average. These counts move charge from anions to cations, so they compare only between sites with like neighbours, and to about 0.03 electron. In our tests an imbalance of under 0.2 electron followed the gradient poorly.", "At Hf, Ni and C, a coarser mesh of k-points may change the gradient by up to a quarter, or by 0.04 × 10²¹ V/m² where it is small."]}, "run_times": {"this_property": ["Our DFT code, r²SCAN single point with electric field gradients (28 atoms, 6×6×6 k-mesh): 16 s on 16 vCPUs (Intel Xeon).", "Our DFT code, r²SCAN single point with electric field gradients (28 atoms, 5×5×5 k-mesh): 75 s on 4 vCPUs (Intel Xeon).", "Our DFT code, r²SCAN single point (28 atoms, 6×6×6 k-mesh): 37 s on 16 vCPUs (Intel Xeon).", "Together these used 19 vCPU-minutes."]}}